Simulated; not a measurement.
{"formula": "Y7AuS5", "space_group": "Cmcm", "property": "Mössbauer parameters", "of": {"nucleus": "197Au"}, "method": {"name": "r²SCAN", "program": "dft", "known_error": "Those of linear gold(I) were 11 to 38% too small, and those of square-planar gold(III) up to 1.9 mm/s off, most of all where the measured one is near zero."}, "notes": ["Spin–orbit coupling is left out, which can move the gradients at and beside Au. In our tests it moved some heavy elements' by next to nothing, and Bi's in Bi₂Se₃ by over half.", "Where the asymmetry is near 1, the signs and Vzz's axis say little.", "The line was fitted to shifts from −1.47 to +2.45 mm/s, so one outside that range may be further off."], "values": {"sites": {"Au": {"isomer_shift_mm_per_s": null, "quadrupole_splitting_mm_per_s": -2.33, "Vzz_1e21_V_per_m2": -19.9, "asymmetry": 0.82, "Vzz_axis": "along c"}}}, "structure": {"cell": {"a": 3.898, "b": 12.886, "c": 23.543}, "sites": [["Y", "4c", 0, 0.4698, 0.25], ["Y", "8f", 0, 0.0904, 0.6096], ["Y", "8f", 0, 0.1861, 0.176], ["Y", "8f", 0, 0.3629, 0.5364], ["Au", "4c", 0, 0.7973, 0.25], ["S", "4a", 0, 0, 0], ["S", "8f", 0, 0.2748, 0.0704], ["S", "8f", 0, 0.4526, 0.6406]], "relaxed_in": "r²SCAN", "starting_structure": "a calculated one from the Alexandria database"}, "ground_state": {"method": "r²SCAN", "program": "dft", "energy_above_hull_meV_per_atom": 2, "magnetic_order": "none"}, "notes_on_the_results": {"notes": ["The parameters are for atoms at rest. Velocities are for the γ ray of 77.3 keV. The splitting has the sign of eQVzz, for the ground level's tabulated quadrupole moment Q of +547 mb (Stone, IAEA, INDC(NDS)-0833, 2021).", "At Au the isomer shift comes out as +6.47 mm/s.", "By Löwdin's projections in the DFT code, Au's d orbitals hold 9.53 electrons, and dxy + dx²−y² − (dxz + dyz)/2 − dz² is −0.01, with z along the axis of Vzz. These counts move charge from anions to cations, so they compare only between sites with like neighbours, and to about 0.03 electron. A positive imbalance makes Vzz more positive, but uneven p orbitals, which aren't counted, often outweigh it.", "The isomer shift is against a source in Pt, from the density at the nucleus by a straight line that is fitted to the measured shifts of 12 sites. It misses those by nearly a fifth of their range, so the shift isn't given as a value."]}, "run_times": {"this_property": ["r²SCAN single point with electric field gradients (26 atoms, 216 k-points): 3.2 min on 4 vCPUs (Intel Xeon).", "r²SCAN single point with electric field gradients on a coarser k-mesh as a check (26 atoms, 96 k-points): 2.0 min on 4 vCPUs (Intel Xeon).", "r²SCAN single point (26 atoms, 216 k-points): 43 s on 16 vCPUs (AMD EPYC).", "Together these used 32 vCPU-minutes."]}}